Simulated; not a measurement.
{"formula": "Pr6Fe13Zn", "space_group": "I4/mcm", "property": "magnetic ground state among collinear orders", "method": {"name": "r²SCAN", "program": "our DFT code", "known_error": "On metals of V to Ni other than oxides and halides in our tests, it told rightly whether a magnet has a net moment or is an antiferromagnet in 82 of 96, made strong magnets' net moments 14% too large on average, and gave moments to 13 of 22 that have no magnetic order. Its competing phases and elements may have used any of our builds. Put on one zero, their energies agreed within 0.13 meV per atom in nine of ten, but about one magnetic run in fifty ended in another state."}, "notes": ["The moments are spins alone, and a site's is that within a sphere whose radius is about 0.4 of its atom's shortest bond.", "A label such as Pr1 counts that element's sites, in the structure's order.", "Pr is calculated as trivalent, with its 4f electrons held in the core, so their moment and levels are left out. Its PAW file is pslibrary's, regenerated with an added f projector that was set by agreement with VASP.", "r²SCAN puts the magnetic metals Cr, Fe and Co too low in energy beside many of their compounds, so one that has been made can seem unstable, most of all where that element is among its competing phases.", "Plain r²SCAN's moments in the antiferromagnetic metals that we tested were about right where the measured ones are large, but 1 to 2 μB too high where those are about 2 μB or less. Plain r²SCAN also gives moments, small or large, to many metals that have no magnetic order."], "caution": "Some of these results are doubtful; see the notes after them.", "values": {"magnetic_order_without_4f_moments": "antiferromagnetic", "kind_of_order_is_decided_in_this_method": false, "net_moment_without_4f_moments_μB_per_formula_unit": 0.0, "site_moments_without_4f_moments_μB": {"Pr1": [0.33, -0.33], "Pr2": [0.26, -0.26], "Fe1": [2.53, -2.53], "Fe2": [2.79, -2.79], "Fe3": [2.92, -2.92], "Fe4": [2.74, -2.74]}, "list_of_orders": [{"order": "the ground state's order (spins opposed in none of the Fe1–Fe2 pairs at 2.44 Å, none of the Fe1–Fe4 pairs at 2.45 Å, none of the Fe2–Fe4 pairs at 2.49 Å, none of the Fe3–Fe4 pairs at 2.51 Å and all of the Fe3–Fe3 pairs at 7.61 Å)", "energy_meV_per_magnetic_atom": -1.9}, {"order": "parallel spins", "energy_meV_per_magnetic_atom": 0}, {"order": "spins opposed in none of the Fe1–Fe2 pairs at 2.44 Å, none of the Fe1–Fe4 pairs at 2.45 Å, all of the Fe2–Fe4 pairs at 2.49 Å, all of the Fe3–Fe4 pairs at 2.51 Å and none of the Fe3–Fe3 pairs at 7.61 Å", "energy_meV_per_magnetic_atom": 177}, {"order": "spins opposed in all of the Fe1–Fe2 pairs at 2.44 Å, none of the Fe1–Fe4 pairs at 2.45 Å, none of the Fe2–Fe4 pairs at 2.49 Å, all of the Fe3–Fe4 pairs at 2.51 Å and none of the Fe3–Fe3 pairs at 7.61 Å", "energy_meV_per_magnetic_atom": 252}]}, "structure": {"cell": {"a": 8.152, "c": 23.07}, "sites": [["Pr", "8f", 0, 0, 0.1108], ["Pr", "16l", 0.1625, 0.6625, 0.19], ["Fe", "4d", 0, 0.5, 0], ["Fe", "16k", 0.0676, 0.2076, 0], ["Fe", "16l", 0.1142, 0.6142, 0.4067], ["Fe", "16l", 0.1777, 0.6777, 0.0588], ["Zn", "4a", 0, 0, 0.25]], "relaxed_in": "r²SCAN", "starting_structure": "a calculated one from the Materials Project"}, "ground_state": {"method": "r²SCAN", "program": "our DFT code", "energy_above_hull_meV_per_atom": 38}, "notes_on_the_results": {"notes": ["By their coarse meshes of k-points, the list's energies can be several meV off.", "The magnetic order is undecided, since the lowest states are too close to rank with confidence. One of them has a net moment of 30.9 μB per formula unit, and the values are for another. Spins are parallel out to 7.43 Å, and opposed in all of the Fe3–Fe3 pairs at 7.47 Å and in none of the Fe3–Fe4 pairs at 7.54 Å.", "This is the lowest state found from 30 collinear starts. The list's distances and energies, per Fe, are from rougher runs with fewer k-points, on the structure relaxed from parallel spins. With the two compared states relaxed and with the full k-points, this state lies 2.9 meV per Fe below parallel spins. The list leaves out further states, from +229 up."]}}